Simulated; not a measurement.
{"formula": "CuI", "space_group": "F-43m", "property": "spin–orbit splittings at the band edges", "method": {"name": "r²SCAN with spin–orbit coupling", "program": "dft", "known_error": "In our tests on 11 semiconductors with no atom heavier than tellurium, r²SCAN's split-off energies were typically 5% under the measured ones (in Carrier and Wei, arXiv:cond-mat/0403409), while its gaps are usually too narrow, and its spin splittings have had only one test against measurement (Sakano et al., arXiv:1205.3005)."}, "notes": ["The bands, and so the gap, were made self-consistent with spin–orbit coupling, with no atom moved.", "The remaining notes are on the crystal's structure and ground state.", "A real form can lie above another if it is made at high pressure or temperature. DFT can also misrank two forms, as r²SCAN puts rutile above anatase, and hcp Co above bcc.", "r²SCAN binds monovalent Cu in halides too weakly against divalent Cu and the metal, by 0.3 to 0.5 eV for each Cu atom in our tests against measurement. So it makes the real CuCl, CuBr and CuI unstable, and halides with less Cu too stable.", "r²SCAN+rVV10 puts Cu's and Ag's filled d levels too high, so such a compound's gap is typically 1 to 2 eV too narrow, and can close.", "With spin–orbit coupling a gap in r²SCAN+rVV10 is usually too narrow, so it needn't be nearer the real one than the gap without."], "caution": "The crystal's structure or ground state is in some doubt; see the notes after the results.", "structure": {"cell": {"a": 5.981}, "sites": [["Cu", "4a", 0, 0, 0], ["I", "4c", 0.25, 0.25, 0.25]], "relaxed_in": "r²SCAN+rVV10", "starting_structure": "a measured one from the Crystallography Open Database"}, "values": {"r²SCAN_gap_without_the_coupling_eV": 1.73, "r²SCAN_gap_with_the_coupling_eV": 1.58, "valence_top_at": "Γ", "conduction_bottom_at": "Γ", "valence_split_off_energy_eV": 0.42, "valence_spin_splitting_meV": 0, "conduction_spin_splitting_meV": 0, "conduction_spin_splitting_coefficient_α_eV_Å": "under 0.05"}, "measured": ["The measured band gap is 3.12 eV, at an unstated temperature, taken here to be of the form with space group F-43m (quoted by Jana and Śmiga, arXiv:2611.38481, 2026).", "A measured gap includes the effects of vibrations and of spin–orbit coupling, which usually narrow it, and an optical one is lower again by the exciton's binding. Where the gap is indirect, a value that isn't said to be direct or indirect may be the lowest direct gap.", "Measured: band gap 2.95 eV (sphalerite, 298 K, direct).", "Measured: band gap 3.1 eV (zincblende).", "Measured: band gap 2.95 eV (298 K)."], "ground_state": {"method": "r²SCAN+rVV10", "program": "dft", "energy_above_hull_meV_per_atom": 26, "magnetic_order": "none"}, "notes_on_the_results": {"notes": ["Without the coupling, the valence edge at Γ is a threefold level. With it, the edge there is fourfold, counting spins, and a twofold level lies 421 meV lower, which is the split-off energy.", "Without the coupling, the conduction edge isn't a threefold level that lies clear of the other bands, so it gets no split-off energy.", "Spins at the valence edge: the band's two branches lie within 1 meV of each other. At Γ the level is fourfold, or nearly, so no one linear coefficient describes it. In the directions that were tried, a step of 0.004 Å⁻¹ parts the two levels nearest the gap as an α of up to 0.06 eV Å would, which doesn't count.", "Spins at the conduction edge: the band's two branches lie within 1 meV of each other. Near Γ they have no splitting that is linear in k, or one with a coefficient under 0.05 eV Å.", "The remaining notes are on the crystal's structure and ground state.", "Another structure of this formula, one from the Materials Project in space group P3m1, lies 12 meV per atom below the crystal."]}, "run_times": {"this_property": ["r²SCAN single point, 2 runs (2 atoms): 3 s (6×6×6 k-mesh) and 4 s (9×9×9 k-mesh) on 4 vCPUs (AMD EPYC).", "r²SCAN single point with band energies, 2 runs (2 atoms, 6×6×6 k-mesh): 4 s (bands at 8 k-points) and 5 s (bands at 45 k-points) on 4 vCPUs (AMD EPYC).", "r²SCAN+SOC single point with band energies (2 atoms, 6×6×6 k-mesh, with a search for the band edges over many further k-points): 8 s on 4 vCPUs (AMD EPYC).", "Together these used 96 vCPU-seconds."]}}